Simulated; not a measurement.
{"material": "Ca₀.₅Pb₀.₅Hf₀.₅Ti₀.₅O₃/BaZr₀.₂₅Ti₀.₇₅O₃ on Ca₀.₅Pb₀.₅Hf₀.₅Ti₀.₅O₃(001)", "family": "junctions of perovskite oxides", "design": {"substrate": "Ca0.5Pb0.5Hf0.5Ti0.5O3", "face": "001", "first": "Ca0.5Pb0.5Hf0.5Ti0.5O3", "second": "BaZr0.25Ti0.75O3"}, "junction": "Ca₀.₅Pb₀.₅Hf₀.₅Ti₀.₅O₃/BaZr₀.₂₅Ti₀.₇₅O₃ on Ca₀.₅Pb₀.₅Hf₀.₅Ti₀.₅O₃(001)", "structure": "perovskite", "substrate": "Ca₀.₅Pb₀.₅Hf₀.₅Ti₀.₅O₃", "face": "(001)", "method": {"program": "dft", "version": "0.2.0 for most permittivities and relaxations of superlattices", "settings": "PAW at 520 eV. Each layer is relaxed in r²SCAN as a strained bulk crystal. Its band edges are those of a dielectric-dependent hybrid, which is PBE0 with its share of exact exchange set once to the inverse of the layer's electronic permittivity in r²SCAN. r²SCAN adds the shifts from a finer k-mesh and from spin–orbit coupling. The potentials at the atoms of an r²SCAN superlattice line up the two layers, whose middles are held while the interfaces relax, and the barriers are the mean of its two interfaces'."}, "check_against_measurements": {"summary": "The barrier for holes was compared with five measured junctions (Schafranek et al., 2011; Treske et al., 2015; Baniecki et al., 2017; Kim et al., 2019; Hoffmann et al., 2026), which are too few for a verdict. Two of the five are photoemission values that their authors think 0.3 and 0.4 eV too small, and two more junctions were left out since laboratories disagree. Its mean error was 0.58 eV in a value, more than the measured values' mean size of 0.34 eV, and 0.43 eV in a change between two junctions, which beats predicting no change (0.73 eV) only through one of the five. Two barriers calculated as 1.1 eV were measured as 0.16 and 0.30 eV, and one calculated as −0.54 eV as 0.15 eV. HSE06, which hadn't been chosen beforehand, did better on the same five, with 0.37 eV in a value and 0.16 eV in a change. The barrier for electrons did worse than predicting no change, with a mean error of 1.2 eV on six junctions, whose values were derived from valence offsets and gaps, or from tunnelling fits that their authors call underestimates (Kim et al., 2017 and 2019; Cho et al., 2021). Alloys and the gaps are unchecked.", "properties": {"barrier for holes": {"bar": "missed, with too few cases, an error in a change of 0.43 eV, against a bar of 0.35 and 0.73 for predicting no change, and an error in a value of 0.58 eV, against a bar of 0.17", "least_change_taken_as_resolved": "0.75 eV"}}, "failed": {"barrier for electrons": "an error in a change of 0.83 eV, against a bar of 0.13 and 0.27 for predicting no change"}}, "warnings": "An alloy is one small ordered cell, the interfaces are undoped, and the atoms don't vibrate. Whether a layer could be grown, or would relax its strain, separate or take another structure, is untested. Each bulk layer keeps a centre of inversion, so a ferroelectric is calculated unpolarised. The superlattice's free planes can polarise. In five junctions with a titanate, barring their moves in the plane changed the r²SCAN line-up by up to 0.05 eV. Relaxed in the DFT code's r²SCAN, eleven alloys' lattice constants lay from 0.1% below to 0.8% above the interpolated ones, so an alloy's strains can be out by that much. Two B cations in equal amounts are in rock-salt order, whose gap may be far from a random alloy's. The layers share an AO plane at one interface and a BO₂ plane at the other, and the barriers are the mean of the two. Those planes leave no charge even where the cations' valences differ, so any electron gas is left out.", "definitions": "The barrier for electrons is the second layer's conduction edge less the first's, and that for holes is the first's valence edge less the second's. Of the four methods, the last is the result, and the only one that the check against measurements speaks of. The substrate only sets the lattice in the plane. Strain is positive under tension, against a lattice that in an alloy is interpolated linearly between calculated ones.", "barriers_from_the_first_layer_into_the_second_eV": {"r²SCAN": {"electrons": -0.788, "holes": 0.864}, "HSE06": {"electrons": -0.898, "holes": 1.195}, "dielectric-dependent hybrid": {"electrons": -0.865, "holes": 1.126}, "that hybrid with spin–orbit coupling": {"electrons": -0.836, "holes": 1.133}}, "calculated_alignment": "staggered (type II)", "layers": [{"material": "Ca₀.₅Pb₀.₅Hf₀.₅Ti₀.₅O₃", "is_an_ordered_model_of_an_alloy": true, "strains_along_the_cell_vectors_in_the_plane_percent": [0.0, 0.0], "principal_strains_in_the_plane_percent": [0.0, 0.0], "strain_along_the_growth_percent": 0.17, "mean_bonds_A": {"Hf–O": 2.077, "Ti–O": 1.971}, "mean_B_O_B_angles_degrees": {"in the plane": 157.3, "across the plane": 156.5}, "electronic_permittivity_r2scan": 5.62, "share_of_exact_exchange": 0.178, "orbitals_of_the_edges_r2scan": {"valence": {"O 2p": 0.734, "Pb 6s": 0.26}, "conduction": {"O 2p": 0.025, "Hf 5d": 0.185, "Ti 3d": 0.766, "Pb 6p": 0.02}}, "gap_eV": {"r²SCAN": 2.21, "HSE06": 3.062, "dielectric-dependent hybrid": 3.214, "that hybrid with spin–orbit coupling": 3.176}, "structure_before_relaxing_A": {"symbols": ["O", "O", "O", "O", "O", "O", "O", "O", "O", "O", "O", "O", "Hf", "Ti", "Ti", "Hf", "Ca", "Pb", "Ca", "Pb"], "cell": [[5.605, 0.0, 0.0], [0.0, 5.605, 0.0], [0.0, 0.0, 7.927]], "positions": [[1.261125, 1.541375, -0.198167], [4.063625, 1.261125, 0.198167], [1.541375, 4.343875, -0.198167], [4.343875, 4.063625, 0.198167], [0.280262, 0.0, 1.98175], [2.522238, 2.8025, 1.98175], [1.261125, 1.541375, 4.161667], [4.063625, 1.261125, 3.765333], [1.541375, 4.343875, 4.161667], [4.343875, 4.063625, 3.765333], [-0.280262, 0.0, 5.94525], [3.082762, 2.8025, 5.94525], [0.0, 0.0, 0.0], [2.8025, 2.8025, 0.0], [0.0, 0.0, 3.9635], [2.8025, 2.8025, 3.9635], [2.8025, 0.0, 1.98175], [0.0, 2.8025, 1.98175], [2.8025, 0.0, 5.94525], [0.0, 2.8025, 5.94525]]}, "structure_after_relaxing_A": {"symbols": ["O", "O", "O", "O", "O", "O", "O", "O", "O", "O", "O", "O", "Hf", "Ti", "Ti", "Hf", "Ca", "Pb", "Ca", "Pb"], "cell": [[5.605, 0.0, 0.0], [0.0, 5.605, 0.0], [-0.028906, -0.050971, 7.940271]], "positions": [[1.252722, 1.551658, 7.695928], [3.936632, 1.208235, 0.332416], [1.639462, 4.345794, 7.607855], [4.323372, 4.002371, 0.244343], [0.432833, -0.049152, 2.039497], [2.459991, 2.978269, 1.930312], [1.185837, 1.494385, 4.21625], [4.015451, 1.130702, 3.621165], [1.560644, 4.423327, 4.319106], [4.390257, 4.059644, 3.724021], [5.143262, -0.001819, 5.900774], [3.116104, 2.57576, 6.009959], [-0.0, 0.0, 0.0], [2.8025, 2.8025, -0.0], [-0.014453, -0.025485, 3.970136], [2.788047, 2.777015, 3.970136], [2.820345, -0.192951, 1.968363], [-0.054111, 2.692745, 1.988631], [2.755749, 0.14198, 5.971909], [0.025205, 2.861284, 5.95164]]}}, {"material": "BaZr₀.₂₅Ti₀.₇₅O₃", "is_an_ordered_model_of_an_alloy": true, "strains_along_the_cell_vectors_in_the_plane_percent": [-2.06, -2.06], "principal_strains_in_the_plane_percent": [-2.06, -2.06], "strain_along_the_growth_percent": 1.51, "mean_bonds_A": {"Zr–O": 2.075, "Ti–O": 1.983}, "mean_B_O_B_angles_degrees": {"in the plane": 180.0, "across the plane": 180.0}, "electronic_permittivity_r2scan": 5.52, "share_of_exact_exchange": 0.181, "orbitals_of_the_edges_r2scan": {"valence": {"O 2p": 1.0}, "conduction": {"Ti 3d": 0.997}}, "gap_eV": {"r²SCAN": 2.287, "HSE06": 3.359, "dielectric-dependent hybrid": 3.475, "that hybrid with spin–orbit coupling": 3.473}, "structure_before_relaxing_A": {"symbols": ["O", "O", "O", "O", "O", "O", "O", "O", "O", "O", "O", "O", "Zr", "Ti", "Ti", "Ti", "Ba", "Ba", "Ba", "Ba"], "cell": [[5.605, 0.0, 0.0], [0.0, 5.605, 0.0], [0.0, 0.0, 8.195814]], "positions": [[1.261125, 1.541375, -0.204884], [4.063625, 1.261125, 0.204884], [1.541375, 4.343875, -0.204884], [4.343875, 4.063625, 0.204884], [0.280266, 0.0, 2.048953], [2.522234, 2.8025, 2.048953], [1.261125, 1.541375, 4.302791], [4.063625, 1.261125, 3.893023], [1.541375, 4.343875, 4.302791], [4.343875, 4.063625, 3.893023], [-0.280266, 0.0, 6.14686], [3.082766, 2.8025, 6.14686], [0.0, 0.0, 0.0], [2.8025, 2.8025, 0.0], [0.0, 0.0, 4.097907], [2.8025, 2.8025, 4.097907], [2.8025, 0.0, 2.048953], [0.0, 2.8025, 2.048953], [2.8025, 0.0, 6.14686], [0.0, 2.8025, 6.14686]]}, "structure_after_relaxing_A": {"symbols": ["O", "O", "O", "O", "O", "O", "O", "O", "O", "O", "O", "O", "Zr", "Ti", "Ti", "Ti", "Ba", "Ba", "Ba", "Ba"], "cell": [[5.605, 0.0, 0.0], [0.0, 5.605, 0.0], [5e-06, -7e-06, 8.216166]], "positions": [[1.448534, 1.449066, 8.216175], [4.155932, 1.448533, -1.9e-05], [1.449073, 4.15646, 8.216185], [4.156472, 4.155927, -9e-06], [-2e-05, 1.4e-05, 2.127564], [2.802538, 2.802518, 2.091449], [1.400877, 1.400876, 4.108069], [4.204118, 1.400867, 4.108104], [1.400887, 4.204126, 4.108062], [4.204129, 4.204117, 4.108097], [5.605026, -2.2e-05, 6.088602], [2.802468, 2.802474, 6.124717], [-0.0, -0.0, -0.0], [2.8025, 2.8025, -0.0], [3e-06, -4e-06, 4.108083], [2.802503, 2.802496, 4.108083], [2.80251, -5e-06, 2.100093], [8e-06, 2.802487, 2.100104], [2.802496, -2e-06, 6.116073], [-2e-06, 2.802505, 6.116062]]}}], "superlattice": {"thicknesses_A": {"BaZr₀.₂₅Ti₀.₇₅O₃": 22.6, "Ca₀.₅Pb₀.₅Hf₀.₅Ti₀.₅O₃": 25.8}, "atoms_held": [1, 3, 6, 8, 11, 14, 17, 20, 23, 26, 29, 31, 34, 36, 39, 42, 45, 48, 51, 53, 56, 59, 63, 66, 70, 73, 76, 79, 82, 85, 89, 92, 95, 98, 102, 105, 108, 111, 115, 118], "structure_before_relaxing_A": {"symbols": ["O", "O", "O", "O", "O", "O", "O", "O", "O", "O", "O", "O", "O", "O", "O", "O", "O", "O", "O", "O", "O", "O", "O", "O", "O", "O", "O", "O", "O", "O", "O", "O", "O", "Zr", "Zr", "Zr", "Ti", "Ti", "Ti", "Ti", "Ti", "Ti", "Ti", "Ti", "Ba", "Ba", "Ba", "Ba", "Ba", "Ba", "Ba", "Ba", "Ba", "Ba", "Ba", "O", "O", "O", "O", "O", "O", "O", "O", "O", "O", "O", "O", "O", "O", "O", "O", "O", "O", "O", "O", "O", "O", "O", "O", "O", "O", "O", "O", "O", "O", "O", "O", "O", "O", "O", "O", "O", "O", "O", "Hf", "Hf", "Hf", "Ti", "Ti", "Ti", "Ti", "Ti", "Ti", "Ti", "Hf", "Hf", "Hf", "Ca", "Ca", "Ca", "Pb", "Pb", "Pb", "Ca", "Ca", "Ca", "Ca", "Pb", "Pb", "Pb"], "cell": [[5.605, 0.0, 0.0], [0.0, 5.605, 0.0], [-0.093931, -0.165675, 48.400337]], "positions": [[1.448529, 1.449073, 9e-06], [1.448534, 1.449066, 8.216175], [1.448539, 1.449059, 16.432341], [4.155937, 1.448526, 8.216147], [4.155942, 1.448519, 16.432313], [1.449068, 4.156467, 1.9e-05], [1.449073, 4.15646, 8.216185], [1.449078, 4.156453, 16.432351], [4.156477, 4.15592, 8.216157], [4.156482, 4.155913, 16.432323], [-2e-05, 1.4e-05, 2.127564], [-1.5e-05, 7e-06, 10.34373], [-1e-05, 0.0, 18.559896], [2.802538, 2.802518, 2.091449], [2.802543, 2.802511, 10.307615], [2.802548, 2.802504, 18.523781], [1.400877, 1.400876, 4.108069], [1.400882, 1.400869, 12.324235], [1.400887, 1.400862, 20.540401], [4.204118, 1.400867, 4.108104], [4.204123, 1.40086, 12.32427], [4.204128, 1.400853, 20.540436], [1.400887, 4.204126, 4.108062], [1.400892, 4.204119, 12.324228], [1.400897, 4.204112, 20.540394], [4.204129, 4.204117, 4.108097], [4.204134, 4.20411, 12.324263], [4.204139, 4.204103, 20.540429], [2.6e-05, -2.2e-05, 6.088602], [3.1e-05, -2.9e-05, 14.304768], [2.802468, 2.802474, 6.124717], [2.802473, 2.802467, 14.340883], [2.802478, 2.80246, 22.557049], [-0.0, 0.0, -0.0], [5e-06, -7e-06, 8.216166], [1e-05, -1.4e-05, 16.432332], [2.802505, 2.802493, 8.216166], [2.80251, 2.802486, 16.432332], [3e-06, -4e-06, 4.108083], [8e-06, -1.1e-05, 12.324249], [1.3e-05, -1.8e-05, 20.540415], [2.802503, 2.802496, 4.108083], [2.802508, 2.802489, 12.324249], [2.802513, 2.802482, 20.540415], [2.80251, -5e-06, 2.100093], [2.802515, -1.2e-05, 10.316259], [2.80252, -1.9e-05, 18.532425], [8e-06, 2.802487, 2.100104], [1.3e-05, 2.80248, 10.31627], [1.8e-05, 2.802473, 18.532436], [2.802496, -2e-06, 6.116073], [2.802501, -9e-06, 14.332239], [-2e-06, 2.802505, 6.116062], [3e-06, 2.802498, 14.332228], [8e-06, 2.802491, 22.548394], [1.274415, 1.589867, 24.335181], [1.245509, 1.538896, 32.275452], [1.216603, 1.487925, 40.215723], [3.929419, 1.195473, 24.91194], [3.900513, 1.144502, 32.852211], [3.871607, 1.093531, 40.792482], [3.936632, 1.208235, 0.332416], [1.661155, 4.384003, 24.247108], [1.632249, 4.333032, 32.187379], [1.603343, 4.282061, 40.12765], [4.316159, 3.989609, 24.823867], [4.287253, 3.938638, 32.764138], [4.258347, 3.887667, 40.704409], [4.323372, 4.002371, 0.244343], [0.42562, -0.061914, 26.619021], [0.396714, -0.112885, 34.559292], [0.367808, 5.441144, 42.499563], [2.452778, 2.965507, 26.509836], [2.423872, 2.914536, 34.450107], [2.394966, 2.863565, 42.390378], [1.178624, 1.481623, 28.795774], [1.149718, 1.430652, 36.736045], [1.120812, 1.379681, 44.676316], [4.008238, 1.11794, 28.200689], [3.979332, 1.066969, 36.14096], [3.950426, 1.015998, 44.081231], [1.553431, 4.410565, 28.89863], [1.524525, 4.359594, 36.838901], [1.495619, 4.308623, 44.779172], [4.383044, 4.046882, 28.303545], [4.354138, 3.995911, 36.243816], [4.325232, 3.94494, 44.184087], [5.164955, 0.03639, 22.540027], [5.136049, -0.014581, 30.480298], [5.107143, -0.065552, 38.420569], [5.078237, -0.116523, 46.36084], [3.108891, 2.562998, 30.589483], [3.079985, 2.512027, 38.529754], [3.051079, 2.461056, 46.470025], [-0.007213, -0.012762, 24.579524], [-0.036119, -0.063733, 32.519795], [-0.065025, -0.114704, 40.460066], [2.795287, 2.789738, 24.579524], [2.766381, 2.738767, 32.519795], [2.737475, 2.687796, 40.460066], [2.8025, 2.8025, -0.0], [-0.021666, -0.038247, 28.54966], [-0.050572, -0.089218, 36.489931], [-0.079478, -0.140189, 44.430202], [2.780834, 2.764253, 28.54966], [2.751928, 2.713282, 36.489931], [2.723022, 2.662311, 44.430202], [2.813132, 5.399287, 26.547887], [2.784226, 5.348316, 34.488158], [2.75532, 5.297345, 42.428429], [5.543676, 2.679983, 26.568155], [5.51477, 2.629012, 34.508426], [5.485864, 2.578041, 42.448697], [2.777442, 0.180189, 22.611162], [2.748536, 0.129218, 30.551433], [2.71963, 0.078247, 38.491704], [2.690724, 0.027276, 46.431975], [0.017992, 2.848522, 30.531164], [-0.010914, 2.797551, 38.471435], [-0.03982, 2.74658, 46.411706]]}, "structure_after_relaxing_A": {"symbols": ["O", "O", "O", "O", "O", "O", "O", "O", "O", "O", "O", "O", "O", "O", "O", "O", "O", "O", "O", "O", "O", "O", "O", "O", "O", "O", "O", "O", "O", "O", "O", "O", "O", "Zr", "Zr", "Zr", "Ti", "Ti", "Ti", "Ti", "Ti", "Ti", "Ti", "Ti", "Ba", "Ba", "Ba", "Ba", "Ba", "Ba", "Ba", "Ba", "Ba", "Ba", "Ba", "O", "O", "O", "O", "O", "O", "O", "O", "O", "O", "O", "O", "O", "O", "O", "O", "O", "O", "O", "O", "O", "O", "O", "O", "O", "O", "O", "O", "O", "O", "O", "O", "O", "O", "O", "O", "O", "O", "O", "Hf", "Hf", "Hf", "Ti", "Ti", "Ti", "Ti", "Ti", "Ti", "Ti", "Hf", "Hf", "Hf", "Ca", "Ca", "Ca", "Pb", "Pb", "Pb", "Ca", "Ca", "Ca", "Ca", "Pb", "Pb", "Pb"], "cell": [[5.605, 0.0, 0.0], [0.0, 5.605, 0.0], [-0.093931, -0.165675, 48.400337]], "positions": [[1.337782, 1.590152, -0.081762], [1.448534, 1.449066, 8.216175], [1.442318, 1.450343, 16.435794], [4.155937, 1.448526, 8.216147], [4.152222, 1.44733, 16.453376], [1.641764, 4.352385, -0.226675], [1.449073, 4.15646, 8.216185], [1.44741, 4.157335, 16.4238], [4.156477, 4.15592, 8.216157], [4.156696, 4.151172, 16.448168], [0.067401, -0.015492, 2.135399], [-1.5e-05, 7e-06, 10.34373], [0.013093, -0.025165, 18.573934], [2.740284, 2.829892, 2.105658], [2.802543, 2.802511, 10.307615], [2.757651, 2.805903, 18.532492], [1.411988, 1.391634, 4.135646], [1.400882, 1.400869, 12.324235], [1.392774, 1.327318, 20.621339], [4.213064, 1.403607, 4.093822], [4.204123, 1.40086, 12.32427], [4.17989, 1.382922, 20.486422], [1.396869, 4.192282, 4.14668], [1.400892, 4.204119, 12.324228], [1.391896, 4.19788, 20.643854], [4.201939, 4.206236, 4.107905], [4.204134, 4.20411, 12.324263], [4.135943, 4.192652, 20.550757], [-0.006608, 0.001852, 6.094501], [3.1e-05, -2.9e-05, 14.304768], [2.810996, 2.799786, 6.134714], [2.802473, 2.802467, 14.340883], [2.90345, 2.629299, 22.526322], [0.008908, 0.025374, -0.017462], [5e-06, -7e-06, 8.216166], [-0.001019, 0.000446, 16.44085], [2.802505, 2.802493, 8.216166], [2.795876, 2.805026, 16.438487], [0.00775, -0.00213, 4.111021], [8e-06, -1.1e-05, 12.324249], [0.038114, 0.053151, 20.573295], [2.793199, 2.806509, 4.120551], [2.802508, 2.802489, 12.324249], [2.856809, 2.85521, 20.556389], [2.81349, -0.002954, 2.124929], [2.802515, -1.2e-05, 10.316259], [2.805362, 0.010237, 18.541289], [-0.001322, 2.791096, 2.135074], [1.3e-05, 2.80248, 10.31627], [0.002468, 2.808791, 18.536899], [2.805451, 0.00046, 6.123742], [2.802501, -9e-06, 14.332239], [-0.002137, 2.801202, 6.124939], [3e-06, 2.802498, 14.332228], [0.018843, 2.838559, 22.50568], [1.280918, 1.627528, 24.49067], [1.245509, 1.538896, 32.275452], [1.218389, 1.486293, 40.220578], [3.968845, 1.221591, 24.756938], [3.900513, 1.144502, 32.852211], [3.868993, 1.094375, 40.790371], [4.023927, 1.30835, 0.145781], [1.735321, 4.444245, 24.226086], [1.632249, 4.333032, 32.187379], [1.598075, 4.28062, 40.121063], [4.369973, 3.978926, 24.708784], [4.287253, 3.938638, 32.764138], [4.25469, 3.891049, 40.689934], [4.308319, 4.03645, 0.12034], [0.393957, -0.123145, 26.605311], [0.396714, -0.112885, 34.559292], [0.357611, 5.42167, 42.491228], [2.520852, 3.019203, 26.478139], [2.423872, 2.914536, 34.450107], [2.405563, 2.881839, 42.388621], [1.169313, 1.493072, 28.745759], [1.149718, 1.430652, 36.736045], [1.086069, 1.425725, 44.611787], [3.994634, 1.106325, 28.167208], [3.979332, 1.066969, 36.14096], [3.927345, 0.989232, 44.102459], [1.554884, 4.414623, 28.894315], [1.524525, 4.359594, 36.838901], [1.54245, 4.351639, 44.763573], [4.40595, 4.030344, 28.352109], [4.354138, 3.995911, 36.243816], [4.372115, 3.91062, 44.230098], [5.348983, 0.029945, 22.501136], [5.143053, 0.01212, 30.475233], [5.107143, -0.065552, 38.420569], [5.155483, -0.100393, 46.340285], [3.102229, 2.554532, 30.576953], [3.079985, 2.512027, 38.529754], [2.976088, 2.475844, 46.464524], [0.038158, -0.017525, 24.577944], [-0.036119, -0.063733, 32.519795], [-0.069402, -0.111527, 40.44973], [2.778882, 2.80217, 24.53193], [2.766381, 2.738767, 32.519795], [2.741326, 2.693354, 40.454415], [2.856859, 2.821992, 0.014757], [-0.036143, -0.031904, 28.54977], [-0.050572, -0.089218, 36.489931], [-0.045426, -0.141936, 44.40978], [2.78197, 2.779059, 28.532772], [2.751928, 2.713282, 36.489931], [2.731394, 2.660948, 44.424048], [2.804256, 5.442381, 26.456995], [2.784226, 5.348316, 34.488158], [2.74991, 5.305722, 42.424948], [5.554554, 2.718973, 26.54609], [5.51477, 2.629012, 34.508426], [5.497691, 2.58239, 42.450964], [2.897149, 0.146467, 22.438362], [2.745997, 0.129623, 30.539443], [2.71963, 0.078247, 38.491704], [2.759253, 0.011324, 46.444769], [0.018166, 2.846799, 30.512688], [-0.010914, 2.797551, 38.471435], [-0.043802, 2.733759, 46.432664]]}}, "run_times": ["r²SCAN relaxation of a strained layer in the DFT code, 4 runs (20 atoms): 46 to 161 s each on 16 vCPUs (Intel Xeon).", "r²SCAN bands and permittivity of a strained layer in the DFT code, 2 runs (20 atoms): 130 to 294 s each on 16 vCPUs (Intel Xeon).", "r²SCAN, HSE06, dielectric-dependent hybrid and spin–orbit levels of a strained layer in the DFT code, 2 runs (20 atoms): 173 to 269 s each on 16 vCPUs (Intel Xeon).", "r²SCAN relaxation of the superlattice (120 atoms): 458 s on 16 vCPUs (Intel Xeon)."]}